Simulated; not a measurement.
{"formula": "LiMnVF6", "space_group": "P4_2nm", "property": "effective masses", "method": {"name": "r²SCAN+U without spin–orbit coupling or phonons, as the bare bands' conductivity masses, averaged over each edge's carriers at 300 K", "program": "The DFT code and BoltzTraP2 26.3.1"}, "notes": ["A carrier's mass is the harmonic mean over directions.", "The distance to the next band is the least at one k-point, among the states within 0.1 eV of the edge.", "The moments are held in their order, which a real crystal may have lost at 300 K. Another order, even of nearly the same energy, can halve or double a heavy mass.", "Values are capped at 50 mₑ. A heavier mass is only rough, and the interpolation's noise can make it far too light.", "These masses can depend strongly on the U, and with the same U two codes differed by a quarter in one of our tests. Real carriers in such a crystal may hop as small polarons, which are left out.", "The remaining notes are on the crystal's structure and ground state.", "A real form can lie above another if it is made at high pressure or temperature. DFT can also misrank two forms, as r²SCAN puts rutile above anatase, and hcp Co above bcc.", "In our tests on five chlorides and bromides, the gap in r²SCAN with a U was up to 1.5 eV too narrow. We have tested no fluoride, whose gap may be several eV too narrow.", "r²SCAN+U can choose the wrong magnetic order, or give one to a crystal that really has none."], "caution": "Some of these results are doubtful; see the notes after them.", "values": {"electron_mass_mₑ": "over 50", "electron_masses_by_direction_mₑ": {"in the ab plane": "over 50", "along c": "over 50"}, "electron_density_of_states_mass_mₑ": 38, "effective_density_of_conduction_states_at_300_K_per_cm3": 5.9e+21, "conduction_bottom_at": "R", "distance_to_the_next_conduction_band_of_its_spin_eV": 1.22, "hole_mass_mₑ": 22, "hole_masses_by_direction_mₑ": {"in the ab plane": 15, "along c": "over 50"}, "hole_density_of_states_mass_mₑ": 15, "effective_density_of_valence_states_at_300_K_per_cm3": 1.4e+21, "valence_top_at": "Z", "distance_to_the_next_valence_band_of_its_spin_eV": 0.0}, "structure": {"cell": {"a": 4.722, "c": 9.403}, "sites": [["Li", "2a", 0, 0, 0], ["Mn", "2a", 0, 0, 0.334], ["V", "2a", 0, 0, 0.6678], ["F", "4c", 0.1885, 0.1885, 0.8274], ["F", "4c", 0.1965, 0.1965, 0.5129], ["F", "4c", 0.2108, 0.2108, 0.165]], "relaxed_in": "r²SCAN+U (U = 1.7 eV on Mn and 1 eV on V)", "starting_structure": "a measured one from the Crystallography Open Database"}, "ground_state": {"method": "r²SCAN+U", "program": "dft", "energy_above_hull_meV_per_atom": 8, "magnetic_order": "antiferromagnetic"}, "notes_on_the_results": {"notes": ["Electrons, whose edge lies at R: 110 mₑ in the ab plane and over 100000 along c, with a harmonic mean of 160. Their density-of-states mass, with all bands and valleys, is 38.2 mₑ. At the edge's own wavevector, the next band of its spin lies 1.25 eV higher. Among the states within 0.1 eV of the edge, that vertical distance falls to about 1.22 eV.", "Holes, whose edge lies at Z: 15.0 mₑ in the ab plane and 860 along c, with a harmonic mean of 22.3. Their density-of-states mass, with all bands and valleys, is 14.7 mₑ. At the edge's own wavevector, the next band of its spin lies 0.21 eV lower. Among the states within 0.1 eV of the edge, that vertical distance falls to zero.", "HSE06 puts the conduction bottom at X, so the electrons' masses may differ from these.", "HSE06 puts the valence top at X, so the holes' masses may differ from these.", "The gap of these bands, 1.87 eV, is well under HSE06's, 3.59, but HSE06 can overstate the gaps of such compounds, so either may be the nearer.", "The remaining notes are on the crystal's structure and ground state.", "The crystal lies 8 meV per atom above another structure of this formula, a measured one (COD 4030184) in space group P321."], "on_the_method": {"known_error": "We have no test on magnets or on bands as narrow as its electrons' and holes', whose masses depend strongly on the functional and the U, and whose real carriers often hop as small polarons."}}, "run_times": {"this_property": ["r²SCAN+U single point with band energies, 5 runs (18 atoms, 192 k-points, spin-polarised): from 34 s (bands at 1 k-point) to 1.7 min (bands at 320 k-points) on 16 vCPUs, summing to 5.9 min.", "BoltzTraP2, band interpolation and Boltzmann transport (18 atoms, 8 bands, 125 irreducible k-points): 5 s on 4 vCPUs (Intel Xeon).", "Together these used 95 vCPU-minutes."]}}